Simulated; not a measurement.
{"formula": "TiC", "space_group": "Fm-3m", "property": "the elastic constants, and the bulk, shear and Young's moduli", "method": {"name": "small strains, starting from the crystal as relaxed in PBE", "program": "our DFT code", "run_in": "PBE", "as_run": ["Our DFT code strained the relaxed crystal, in PBE."], "in_general": "The cell is strained slightly along each independent direction, its atoms are relaxed, and the elastic constants are read from the stresses, in the ground state's own method and magnetic order. The moduli are Hill's means for a dense polycrystal at 0 K. They say how a perfect crystal gives at first, and nothing of when it yields or breaks. Our DFT code, VASP or ABINIT gives the forces and stresses, and our own scripts fit the constants to them. Outside our DFT code they also relax the atoms, and they correct VASP's stress for its cutoff."}, "notes": ["Our DFT code strained the relaxed crystal, in PBE."], "values": {"bulk_modulus_in_GPa": 252, "shear_modulus_in_GPa": 180, "Young's_modulus_in_GPa": 435}, "structure": {"cell": {"a": 4.333}, "sites": [["Ti", "4a", 0, 0, 0], ["C", "4b", 0.5, 0.5, 0.5]], "relaxed_in": "PBE", "starting_structure": "a measured one from the Crystallography Open Database"}, "notes_on_the_results": {"notes": ["Elastic constants in GPa (atoms relaxed under strains of about 2%): C₁₁ = 512, C₁₂ = 121, C₄₄ = 170.", "A polycrystal, by Hill's mean: bulk modulus 252 GPa, shear modulus 180 GPa, Young's modulus 435 GPa, Poisson's ratio 0.21."]}, "run_times": {"this_calculation": ["Our DFT code, PBE relaxation in a fixed cell for the elastic constants, 2 runs (2 atoms, 27×27×27 k-mesh, 1 step): 2 to 3 s each on 16 vCPUs (AMD EPYC)."]}}